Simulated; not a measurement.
{"formula": "HfRh4Al3", "space_group": "R-3m", "property": "surface energy and work function", "of": {"face": "(1 0 -1 1)", "termination": "half a plane of Al, with Rh at 0.44 Å and Al at 0.93 Å beneath it as cut"}, "method": {"name": "r²SCAN on a slab", "program": "dft", "known_error": "In our r²SCAN tests, work functions were 0.2 eV too low on average and up to 0.7 (37 faces of 16 crystals), and five elements' mean surface energies within 21% of measurement; compounds' are untested."}, "notes": ["The surface stress is rough: in our test on one face of a metal, it went from 0.8 to 1.9 N/m with the mesh and the thickness.", "The cut leaves half of one plane on each side, and a face that ends in a whole plane can have very different values.", "The cut breaks 32.2 Rh–Al (2.55 to 2.64 Å), 9.7 Al–Al (3.03 Å), 9.7 Rh–Rh (3.01 to 3.03 Å), 6.4 Hf–Al (3.09 Å) and 6.4 Hf–Rh (2.68 Å) bonds per nm², for the two new faces together.", "The slab is bare and stoichiometric. A learned potential (PET-OMat) chose its cut and starting positions, from which r²SCAN relaxed it. A reconstruction may have been missed, and no other thickness was tried.", "The values leave out spin–orbit coupling."], "values": {"surface_energy_J_per_m2": 2.15, "work_function_eV": 4.28, "tensile_surface_stress_averaged_over_directions_N_per_m": 2.2, "outer_atoms_move_out_from_slab_middle_A": {"Al": -0.33}}, "structure": {"cell": {"a": 4.319, "c": 21.245}, "sites": [["Hf", "3a", 0, 0, 0], ["Rh", "6c", 0, 0, 0.1271], ["Rh", "6c", 0, 0, 0.3798], ["Al", "3b", 0, 0, 0.5], ["Al", "6c", 0, 0, 0.2475]], "relaxed_in": "r²SCAN", "starting_structure": "a calculated one from the Alexandria database", "slab": {"atoms": 48, "thickness_A": 11.1, "surface_cell": {"a": 7.51, "b": 8.64, "gamma": 73.3}}}, "ground_state": {"method": "r²SCAN", "program": "dft", "energy_above_hull_meV_per_atom": 35, "magnetic_order": "none"}, "notes_on_the_results": {"notes": ["Another cut of this face gives 2.16 J/m², as the mean of its two sides."]}, "run_times": {"this_property": ["The learned potential PET-OMat, first guess at the structure, which DFT may not use (8 atoms): 10 s on 4 vCPUs (AMD EPYC).", "The learned potential PET-OMat, screening and relaxations of candidate slabs, 3 runs (at most 112 atoms): from 28 s (1 face) to 3.2 min (15 faces) on 16 vCPUs (AMD EPYC), summing to 4.5 min.", "r²SCAN relaxation in a fixed cell, 6 runs (cell with vacuum, 5 steps): from 9 s (16 atoms, 81 k-points) to 3.5 min (48 atoms, 25 k-points) on 16 vCPUs, summing to 6.8 min.", "r²SCAN single point, 9 runs: from 24 s (8 atoms, 1,984 k-points) to 1.9 min (16 atoms, 1,040 k-points) on 16 vCPUs, summing to 10 min.", "r²SCAN single point, 2 runs: 76 s (16 atoms, 169 k-points, cell with vacuum) and 93 s (8 atoms, 1,690 k-points) on 4 vCPUs (Intel Xeon).", "Together these used 5.9 vCPU-hours.", "These runs were for 6 cuts of its faces together."]}}